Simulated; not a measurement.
{"formula": "RuOF2", "space_group": "P2_1/c", "property": "band gap and magnetic moments under pressure", "method": {"name": "r²SCAN, from cells of slightly less and more volume with the shape and atoms relaxed, at 0 K", "program": "dft", "known_error": "In our tests of r²SCAN on nine mostly stiff crystals without moments, the gap's dE/d ln V was on average 1.0 eV from the measured one and its dE/dP 7 meV per GPa, though a soft crystal's error per GPa can be many times that, and those tests say nothing of a magnet's slopes."}, "notes": ["The remaining notes are on the crystal's structure and ground state.", "r²SCAN can choose the wrong magnetic order, or give one to a crystal that really has none."], "caution": "Some of these results are doubtful; see the notes after them.", "structure": {"cell": {"a": 5.285, "b": 4.674, "c": 9.688, "beta": 120.58}, "sites": [["Ru", "4e", 0.1532, 0.0146, 0.394], ["O", "4e", 0.1467, 0.2164, 0.7599], ["F", "4e", 0.1514, 0.7183, 0.0752], ["F", "4e", 0.4875, 0.7115, 0.9123]], "relaxed_in": "r²SCAN", "starting_structure": "a calculated one from the Alexandria database"}, "values": {"gap_slope_with_pressure_meV_per_GPa": 9.9, "gap_slope_with_log_volume_eV": -0.52, "least_direct_gap_slope_with_log_volume_eV": -0.57, "log_moment_slope_with_log_volume": 0.13, "hydrostatic_bulk_modulus_GPa": 52.7}, "ground_state": {"method": "r²SCAN", "program": "dft", "energy_above_hull_meV_per_atom": 55, "band_gap_eV": 0.57, "magnetic_order": "antiferromagnetic"}, "notes_on_the_results": {"notes": ["With 2% less and more volume (steps of 0.02 in ln V), and the shape and atoms relaxed, in the same magnetic order, the pressure changes by +1.09 and −1.02 GPa, which is a bulk modulus of 52.7 GPa. Each 1% of volume changes a by 0.30%, b by 0.65% and c by 0.17%, and the angles too.", "The r²SCAN gap changes by +10 meV when squeezed and by −10 meV when stretched, so dE/d ln V is −0.52 eV and dE/dP is 9.9 meV per GPa.", "The least direct gap changes by +11 meV when squeezed and by −12 meV when stretched, so its dE/d ln V is −0.57 eV and its dE/dP is 10.7 meV per GPa.", "The integral of the spin density's size, which is 0.36 μB per atom, changes by −0.24% when squeezed and by +0.26% when stretched, so d ln m/d ln V is 0.13.", "A slope of under 1 eV in the volume is within the method's error, so even its sign is unsure.", "The remaining notes are on the crystal's structure and ground state.", "The crystal's relaxation began in space group Pnna with 16 atoms in the primitive cell, and didn't keep that symmetry.", "Another structure of this formula, one from OQMD in space group Immm, lies 34 meV per atom below the crystal.", "Against the structure on which the magnetic orders were first compared, the lowest one's relaxation strains the crystal by up to 2.6% and shifts atoms by up to 0.19 Å.", "Without a U, the gap in r²SCAN of a compound with moments on an open d shell can be several times too narrow.", "The ground state leaves out spin–orbit coupling, which is strong on Ru, and can change or remove the moments, and with them the order and any gap."]}, "run_times": {"this_property": ["r²SCAN relaxation in a fixed cell, 7 runs (32 atoms, 96 k-points, spin-polarised): from 42 s (4 steps) to 79 s (7 steps) on 16 vCPUs (AMD EPYC), summing to 7.0 min.", "r²SCAN single point with band energies, 3 runs (32 atoms, 96 k-points, spin-polarised): from 29 s (bands at 36 k-points) to 40 s (bands at 78 k-points) on 16 vCPUs (AMD EPYC), summing to 1.7 min.", "Together these used 2.3 vCPU-hours."]}}